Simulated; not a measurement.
{"formula": "CdZn4O5", "space_group": "I-4m2", "property": "point defect", "of": {"defect": "Li on Cd's site"}, "method": {"name": "r²SCAN supercell at one k-point, searched from several starting structures in PBEsol, relaxed in VASP, given its energies by single points in our DFT code, corrected for its size, and set against HSE06's band edges", "program": "VASP 6.6.1 for the supercells' structures, with our DFT code for their energies, our DFT code for the band edges and the permittivity, and pydefect 0.10.1 for the correction", "known_error": "Twenty-four acceptors' levels were 0.26 eV from measured ones on average, and mostly too deep, and localised holes were up to 0.8 eV too deep; formation energies were 0.5 eV off for Schottky and Frenkel pairs, nearly all in halides, and a like calculation of neutral oxygen vacancies was 0.8 eV off. All those tests but the oxygen vacancies' had VASP's energies for the supercells, and not our DFT code's. The cells weren't relaxed again in our DFT code, which would usually change the energies only slightly."}, "notes": ["Charges from +1 to −1 were calculated, in a supercell of 90 atoms whose images lie 9.8 Å apart. There, at one mean-value k-point, away from Γ, VASP relaxed nine defect structures with PBEsol, and then, with r²SCAN, the best at each charge that the defect held. A relaxation stops, often at its first step in the second functional, once it is predicted to gain under 4 meV more in the first or 8 meV in the second, and that gain is counted. One that runs out of steps may have up to 50 meV left. The size correction (after Kumagai and Oba) uses a static permittivity of 10.1 to 10.4 by axis.", "Only the nearest neighbours are listed, so longer bonds may be left out.", "The remaining notes are on the crystal's structure and ground state.", "The gap of an oxide of Zn, Cd, In or tetravalent Sn in r²SCAN is often half the real one."], "caution": "Some of these results are doubtful; see the notes after them.", "values": {"host_band_gap_eV": 1.89, "stable_charges": null, "transition_levels": [{"charges": "0/-1", "above_valence_band_eV": null, "below_conduction_band_eV": null}], "formation_energy_with_fermi_level_at_valence_band_top_eV": {"+1": null, "0": 1.57, "-1": 1.83}, "formation_energy_with_fermi_level_in_mid_gap_eV": 0.89, "growth_for_these_energies": {"favours_the_defect": "most", "chemical_potentials_from_elements_at_0_K_eV": {"Li": -2.47, "Cd": -1.41}, "in_equilibrium_with": ["the phases into which the crystal would decompose, in its place", "O₂ gas at 1000 K and 1 bar", "solid CdO from the Materials Project", "solid ZnO from the Materials Project", "solid Li₁₀Zn₄O₉ from the Materials Project"]}, "unpaired_electrons": {"0": 1, "-1": 0}}, "structure": {"cell": {"a": 3.276, "c": 23.46}, "sites": [["Cd", "2a", 0, 0, 0], ["Zn", "4e", 0, 0, 0.2028], ["Zn", "4e", 0, 0, 0.3914], ["O", "2c", 0, 0.5, 0.25], ["O", "4f", 0, 0.5, 0.0615], ["O", "4f", 0, 0.5, 0.6557]], "relaxed_in": "r²SCAN", "starting_structure": "a calculated one, made by putting other elements into a structure from the Materials Project or the Crystallography Open Database and relaxing it with the learned potential PET-OMat"}, "ground_state": {"method": "r²SCAN", "program": "our DFT code", "energy_above_hull_meV_per_atom": 38, "magnetic_order": "none"}, "notes_on_the_results": {"notes": ["Aligned by the mean electrostatic potential, HSE06's valence-band top lies 0.86 eV below r²SCAN's, and its conduction-band bottom 0.31 eV above r²SCAN's, whose gap is 0.72 eV with the supercell's settings. Unless it is said below, a deep level stays put while those edges move, so its depth changes by that edge's shift.", "The formation energies and levels are from single points in our DFT code with r²SCAN, at the same k-point, on the structures that VASP relaxed: the perfect cell's and the defect's at charges of +1 and −1, and also as the trapped hole distorts it. The elements' energies are our DFT code's too, as the chemical potentials are. The structures, the spins, the orbitals that decide which states count and the relaxation that follows a capture are VASP's. So are r²SCAN's own gap and band edges above.", "At the level (0/−1) the hole is localised on a single O (one with 1 Cd, 1 Li and 2 Zn neighbours), though it is at the point of spreading. Its energy is taken from the orbital that it empties, in the distorted cell with that orbital filled, since r²SCAN would spread it out, and moves with the valence-band top from r²SCAN to HSE06. In our tests holes that spread this far over their neighbours came out 0.2 to 0.3 eV too deep in a cell of the usual size. So this acceptor may really be shallow. It isn't known whether the defect can turn positive, since no starting structure put a second hole into the first one's distortion.", "At a charge of −1, it has 4 O at 2.02 Å, where Cd had 4 O at 2.18 Å. At a charge of 0 the defect has the localised hole. 36% of its orbital is on one O, with 18% in all on two more O nearby. The first O's 2 bonds to Zn, of 1.95 Å, lengthen by 0.07 Å, its bond to Li, of 2.02 Å, lengthens by 0.17 Å, and its bond to Cd, of 2.14 Å, lengthens by 0.11 Å.", "At a charge of +1 it or the atoms near it can rearrange, but the best such structure that was found didn't come out stable: it has 4 O at 1.86 to 2.02 Å, where Cd had 4 O at 2.18 Å, and lies 0.3 Å off the site, and 2 O atoms have moved 0.9 Å off their sites, and two O have formed a bond of 1.55 Å.", "These energies put the crystal 38 meV per atom above its competing phases of other formulas, so it is taken as level with them, which narrows the chemical potentials' range or fixes them.", "The following capture's numbers are only for information, and aren't settled, since the carrier is loosely trapped, and in GaN such a one's emission came out 0.8 eV too low. At a charge of 0 the defect can capture an electron from the conduction-band bottom, which frees 1.62 eV. The atoms then move, by 2.0 amu^½ Å in mass-weighted distance, and give 0.46 eV to phonons, so the emission peaks at 1.16 eV. Of that relaxation, 0.18 eV is the correction for the cell's size, mostly for the ions' polarisation beyond it. The motion and its forces are only those within the cell. By the forces that set off that motion, the phonons' mean energy is 46 meV, and so the Huang–Rhys factor is 10. That makes the band 0.34 eV wide at half its height in the cold, and 0.41 eV at 300 K. The two states' parabolas cross 0.73 eV up, which is the classical barrier to capture without light. Any error in HSE06's gap passes into these energies.", "O₂ is taken as no richer than at 1000 K and 1 bar, and all else is at 0 K. With the Fermi level less than 0.05 eV below the conduction-band bottom its energy is below zero, so it would form until it had pushed the Fermi level back.", "With two or more holes, this defect may have a lower structure than the search found, since two O atoms can then bond, and not every pair was tried. So the values that this is likeliest to change aren't given, and the others are for the structures that were found."]}, "run_times": {"this_property": ["Our DFT code, r²SCAN single point (10 atoms, 81 k-points): 4 s on 4 vCPUs (Intel Xeon 6975P-C).", "Our DFT code, HSE06 single point (10 atoms, 144 k-points): 15 min on 16 vCPUs (AMD EPYC).", "Our DFT code, r²SCAN single point with band energies (10 atoms, 243 k-points, bands at 4 k-points): 8 s on 4 vCPUs (AMD EPYC 9R45).", "Our DFT code, r²SCAN DFPT Γ-point phonons, permittivity and Born charges with their ground state (10 atoms, 288 k-points, 1,944-point k-mesh for the density and further k-points of its own for the field's response): 9.3 min on 4 vCPUs (Intel Xeon 6975P-C).", "pydefect, finite-size charge corrections, 15 runs: 2 to 5 s each on 4 vCPUs (AMD EPYC), summing to 42 s.", "Our DFT code, r²SCAN single point, 4 runs (90 atoms, 1 k-point): from 35 s to 1.7 min (both of those: charged cell) on 4 vCPUs (Intel Xeon), summing to 4.5 min.", "Our DFT code, r²SCAN single point with band energies (10 atoms, 243 k-points, bands at 19 k-points): 14 s on 4 vCPUs (Intel Xeon).", "Its runs, timed or not, include those on the perfect crystal, and any on an element, but not those behind its hull of competing phases."]}}